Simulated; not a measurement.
{"formula": "ErFe3(BO3)4", "space_group": "R32", "property": "magnetic ordering temperature, exchange couplings and magnons", "method": {"name": "r²SCAN+U (U = 2.5 eV on Fe) fit to collinear orders' energies, with a classical Monte Carlo", "program": "Our DFT code and UppASD 6.0.2", "known_error": "On oxides and fluorides with a U it was mostly too low, and came within a quarter of the measured ordering temperature for 7 of 9 in our first test but only 1 of 11 in a second, where it gave 0.1 to 2 times the measured one, and it was far too high for a ferromagnetic iodide."}, "notes": ["The couplings are from the energies of collinear orders, with the relaxed crystal held. 14 runs were made, in cells of up to 40 atoms. The k-meshes have 24 to 54 points.", "The magnons are from linear spin-wave theory without anisotropy.", "The Curie–Weiss temperature is much rougher than an ordering temperature, and can have the wrong sign where couplings compete.", "A coupling's neighbours are the number of such pairs that an atom of its first site has, on average.", "With the same couplings, quantum spins S would have mean-field and Curie–Weiss temperatures (S + 1)/S times as large as these classical ones.", "With a U the couplings and magnons may still be too strong. Classical spins order too low, which can hide that in the temperature.", "The remaining notes are on the crystal's structure and ground state.", "Er is calculated as trivalent, with its 4f electrons held in the core, so their moment and levels are left out. Its PAW file is pslibrary's, regenerated with an added f projector that was set by agreement with VASP.", "In our tests on oxides, the gap in r²SCAN with a U missed measured ones by 0.5 eV on average, and was about as often too wide as too narrow.", "r²SCAN+U can choose the wrong magnetic order, or give one to a crystal that really has none."], "values": {"neel_temperature_without_4f_moments_K": 41, "mean_field_temperature_without_4f_moments_K": 80, "curie_weiss_temperature_without_4f_moments_K": -123, "model_keeps_the_order": true, "magnon_bandwidth_meV": 9.8, "fastest_magnon_speed_km_per_s": 3.7, "slowest_magnon_speed_km_per_s": 2.2, "mean_spins_with_what_they_induce_μB": {"Fe": 5.0}, "chief_couplings": [{"pair": "Fe–Fe", "distance_Å": 3.2, "neighbours": 2, "spins": "opposed", "J_meV": -8.6}, {"pair": "Fe–Fe", "distance_Å": 4.34, "neighbours": 2, "spins": "opposed", "J_meV": -0.29}, {"pair": "Fe–Fe", "distance_Å": 4.83, "neighbours": 4, "spins": "parallel", "J_meV": -1.2}, {"pair": "Fe–Fe", "distance_Å": 5.41, "neighbours": 2, "spins": "parallel", "J_meV": -0.17}, {"pair": "Fe–Fe", "distance_Å": 6.05, "neighbours": 4, "spins": "opposed", "J_meV": -1.6}, {"pair": "Fe–Fe", "distance_Å": 6.05, "neighbours": 2, "spins": "opposed", "J_meV": -1.1}, {"pair": "Fe–Fe", "distance_Å": 6.15, "neighbours": 2, "spins": "parallel", "J_meV": -0.29}]}, "structure": {"cell": {"a": 9.535, "c": 7.555}, "sites": [["Er", "3a", 0, 0, 0], ["Fe", "9d", 0.4525, 0, 0], ["B", "3b", 0, 0, 0.5], ["B", "9e", 0.5492, 0, 0.5], ["O", "9e", 0.1439, 0, 0.5], ["O", "9e", 0.4058, 0, 0.5], ["O", "18f", 0.0223, 0.8144, 0.1794]], "relaxed_in": "r²SCAN+U (U = 2.5 eV on Fe)", "starting_structure": "a measured one from the Crystallography Open Database"}, "ground_state": {"method": "r²SCAN+U", "program": "our DFT code", "energy_above_hull_meV_per_atom": 23, "magnetic_order_without_4f_moments": "antiferromagnetic"}, "notes_on_the_results": {"notes": ["They are fitted to E = −Σ J e·e over pairs of unit vectors, so a positive J favours parallel spins. There are 7 couplings, out to 6.2 Å, which take in those of longer bonds. The fit misses the energies by 0.10 meV per spin, where those energies span 26 meV per spin. The 4f spins of Er are left out, since those electrons are held in the core. So these results are for the other spins alone. In the real crystal the 4f spins couple to those, which can change the order, its temperature and its magnons, most where the other spins' own couplings are weak.", "All of one atom's couplings add up to: Fe +20.6 meV. In such a sum each counts as positive where it favours this order. In the model, parallel spins lie 26 meV per spin above this order, with the structure held.", "In the model this order is stable against every small turn, so no spiral, canting or other order lies lower."]}, "run_times": {"this_property": ["Our DFT code, r²SCAN+U single point, 4 runs (spin-polarised): from 21 s (20 atoms, 54 k-points) to 43 s (40 atoms, 3×3×3 k-mesh) on 4 vCPUs (AMD EPYC), summing to 2.1 min.", "Our DFT code, r²SCAN+U single point, 10 runs (40 atoms, spin-polarised): from 17 s to 25 s (both of those: 24 k-points) on 16 vCPUs (AMD EPYC), summing to 3.6 min.", "UppASD, classical Heisenberg Monte Carlo temperature scan with the model's ground state and spin waves (6 spins and 54 couplings per cell, supercells of some thousands of spins): 17 s on 16 vCPUs (Intel Xeon).", "Together these used 71 vCPU-minutes."]}}